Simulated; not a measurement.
{"material": "amorphous Al₀.₅Y₀.₅O₀.₉₁N₀.₃₉ on GaN", "family": "amorphous insulators on GaN and silicon carbide", "design": {"channel": "GaN", "host": "Al", "guest": "Y", "share": 0.5, "nitrogen": 0.3}, "what": "one periodic stack of amorphous Al₀.₅Y₀.₅O₀.₉₁N₀.₃₉ and GaN(0001), with two interfaces", "formula": "Al26Ga120Y26H18N142O54", "method": "Quenched from the melt with the learned potential PET-MAD, and partly relaxed in r²SCAN with the channel's inner planes held. The barriers use this stack's line-up, HSE06 edges for the channel, and dielectric-dependent PBE0 edges for the vibrating glass. The channel is two mirrored halves, whose backs are capped with hydrogen and face each other across a gap.", "check_against_measurements": {"summary": "Barriers for holes were compared with 18 photoemission values from three groups, mostly of simple oxides on GaN. A change of insulator within one group's values was 0.63 eV off, against 1.03 eV for predicting no change, but among the metal oxides alone it was hardly better than predicting no change. Barriers for electrons failed the same check (1.6 eV off, no better than no change), and oxynitrides, the interface's own dipole and the other properties are unchecked.", "properties": {"barrier for holes": {"bar": "missed, with an error in a change of 0.63 eV, where 0.5 was allowed and predicting no change gives 1.03", "least_change_taken_as_resolved": "0.65 eV"}}, "failed": {"barrier for electrons": "an error in a change of 1.63 eV, against a bar of 0.50 and 1.60 for predicting no change"}}, "known_limit": "Against 12 measured cases on GaN and SiC, ten of this method's conduction edges were within about 0.8 eV, as often high as low. MgO's was about 3 eV too low, and that of an oxide of Al and Ti 1.5 eV too high. So a change in the barrier for electrons between insulators was no better than predicting none.", "caveats": ["By our own rule, a cell is partly crystallised if its cations' strongest Bragg peak is over half a perfect crystal's. Glassy ones have 0.15 to 0.4 of it, and some lie between.", "The hybrid's gaps of these glasses can miss those of real films by about 2 eV either way. Silica's is 9.9 eV against a measured 8.9 (Afanas'ev and Stesmans, 2000), and MgO's barriers on GaN are 2.3 eV for holes and 0.1 for electrons, against a measured 1.2 and 2.8 (Supardan and colleagues, 2019)."], "against_photoemission": "This very pair wasn't compared. In the check's Al₂O₃ on GaN, the insulator's conduction edge over the channel's valence edge is 0.13 eV above the median of 3 series of measurements (whose values span 0.8 eV), and the barrier for holes is within 0.1 eV of the median of 2 series of measurements (whose values span 0.8 eV). In the check's Al₀.₆₄Ti₀.₃₆O₁.₆₈ on GaN, the insulator's conduction edge over the channel's valence edge is 1.55 eV above one group's measured value, and the barrier for holes is 0.66 eV above one group's measured value. Nitrogen moves the valence edge, and this design may miss by another amount.", "quench_ps": 13.8, "partly_crystallised": false, "strongest_bragg_peak_of_the_cations": 0.235, "barriers_ev": {"electrons": 0.897, "holes": 0.51}, "r2scan_gap_at_one_k_point_ev": 1.575, "largest_force_left_ev_angstrom": 0.092, "structure_from_learned_potential": {"lattice_angstrom": [[9.567, 5.524, 0.0], [-9.567, 5.524, 0.0], [0.0, 0.0, 47.309]], "sites_fractional": [["Ga", 0.003, 0.5065, 0.5911], ["Ga", 0.1662, 0.8383, 0.5965], ["Ga", 0.995, 0.9997, 0.5951], ["Ga", 0.1674, 0.3378, 0.5939], ["Ga", 0.333, 0.6682, 0.5899], ["Ga", 0.3355, 0.1676, 0.5873], ["Ga", 0.5004, 0.5041, 0.5931], ["Ga", 0.6615, 0.8266, 0.5904], ["Ga", 0.515, 0.9995, 0.594], ["Ga", 0.6728, 0.3327, 0.5991], ["Ga", 0.8303, 0.6657, 0.5946], ["Ga", 0.8393, 0.1775, 0.5925], ["N", 0.1678, 0.6753, 0.5791], ["N", 0.3398, 0.0009, 0.581], ["N", 0.1657, 0.1659, 0.5806], ["N", 0.335, 0.5003, 0.5782], ["N", 0.5, 0.8318, 0.5771], ["N", 0.5053, 0.3357, 0.5822], ["N", 0.6672, 0.6625, 0.5781], ["N", 0.8317, 0.0033, 0.5804], ["N", 0.6707, 0.1732, 0.5796], ["N", 0.8288, 0.4987, 0.5804], ["N", 0.9982, 0.8348, 0.5811], ["N", 0.0048, 0.3394, 0.5784], ["Ga", 0.1665, 0.6681, 0.5381], ["Ga", 0.334, 0.9976, 0.5385], ["Ga", 0.1647, 0.1664, 0.5381], ["Ga", 0.3335, 0.4997, 0.5378], ["Ga", 0.5002, 0.8335, 0.537], ["Ga", 0.5035, 0.3354, 0.5386], ["Ga", 0.6672, 0.6658, 0.5377], ["Ga", 0.8334, 0.0009, 0.5386], ["Ga", 0.6673, 0.1683, 0.5387], ["Ga", 0.8314, 0.4993, 0.5391], ["Ga", 0.9995, 0.8328, 0.5393], ["Ga", 0.0006, 0.3342, 0.5378], ["N", 0.0, 0.5, 0.5246], ["N", 0.1667, 0.8333, 0.5246], ["N", 0.0, 0.0, 0.5246], ["N", 0.1667, 0.3333, 0.5246], ["N", 0.3333, 0.6667, 0.5246], ["N", 0.3333, 0.1667, 0.5246], ["N", 0.5, 0.5, 0.5246], ["N", 0.6667, 0.8333, 0.5246], ["N", 0.5, 0.0, 0.5246], ["N", 0.6667, 0.3333, 0.5246], ["N", 0.8333, 0.6667, 0.5246], ["N", 0.8333, 0.1667, 0.5246], ["Ga", 0.0, 0.5, 0.4833], ["Ga", 0.1667, 0.8333, 0.4833], ["Ga", 0.0, 0.0, 0.4833], ["Ga", 0.1667, 0.3333, 0.4833], ["Ga", 0.3333, 0.6667, 0.4833], ["Ga", 0.3333, 0.1667, 0.4833], ["Ga", 0.5, 0.5, 0.4833], ["Ga", 0.6667, 0.8333, 0.4833], ["Ga", 0.5, 0.0, 0.4833], ["Ga", 0.6667, 0.3333, 0.4833], ["Ga", 0.8333, 0.6667, 0.4833], ["Ga", 0.8333, 0.1667, 0.4833], ["N", 0.1667, 0.6667, 0.4697], ["N", 0.3333, 1.0, 0.4697], ["N", 0.1667, 0.1667, 0.4697], ["N", 0.3333, 0.5, 0.4697], ["N", 0.5, 0.8333, 0.4697], ["N", 0.5, 0.3333, 0.4697], ["N", 0.6667, 0.6667, 0.4697], ["N", 0.8333, 1.0, 0.4697], ["N", 0.6667, 0.1667, 0.4697], ["N", 0.8333, 0.5, 0.4697], ["N", 0.0, 0.8333, 0.4697], ["N", 1.0, 0.3333, 0.4697], ["Ga", 0.1667, 0.6667, 0.4284], ["Ga", 0.3333, 1.0, 0.4284], ["Ga", 0.1667, 0.1667, 0.4284], ["Ga", 0.3333, 0.5, 0.4284], ["Ga", 0.5, 0.8333, 0.4284], ["Ga", 0.5, 0.3333, 0.4284], ["Ga", 0.6667, 0.6667, 0.4284], ["Ga", 0.8333, 1.0, 0.4284], ["Ga", 0.6667, 0.1667, 0.4284], ["Ga", 0.8333, 0.5, 0.4284], ["Ga", 0.0, 0.8333, 0.4284], ["Ga", 1.0, 0.3333, 0.4284], ["N", 0.0, 0.5, 0.4148], ["N", 0.1667, 0.8333, 0.4148], ["N", 0.0, 0.0, 0.4148], ["N", 0.1667, 0.3333, 0.4148], ["N", 0.3333, 0.6667, 0.4148], ["N", 0.3333, 0.1667, 0.4148], ["N", 0.5, 0.5, 0.4148], ["N", 0.6667, 0.8333, 0.4148], ["N", 0.5, 0.0, 0.4148], ["N", 0.6667, 0.3333, 0.4148], ["N", 0.8333, 0.6667, 0.4148], ["N", 0.8333, 0.1667, 0.4148], ["Ga", 0.0, 0.5, 0.3735], ["Ga", 0.1667, 0.8333, 0.3735], ["Ga", 0.0, 0.0, 0.3735], ["Ga", 0.1667, 0.3333, 0.3735], ["Ga", 0.3333, 0.6667, 0.3735], ["Ga", 0.3333, 0.1667, 0.3735], ["Ga", 0.5, 0.5, 0.3735], ["Ga", 0.6667, 0.8333, 0.3735], ["Ga", 0.5, 0.0, 0.3735], ["Ga", 0.6667, 0.3333, 0.3735], ["Ga", 0.8333, 0.6667, 0.3735], ["Ga", 0.8333, 0.1667, 0.3735], ["N", 0.1667, 0.6667, 0.3599], ["N", 0.3333, 1.0, 0.3599], ["N", 0.1667, 0.1667, 0.3599], ["N", 0.3333, 0.5, 0.3599], ["N", 0.5, 0.8333, 0.3599], ["N", 0.5, 0.3333, 0.3599], ["N", 0.6667, 0.6667, 0.3599], ["N", 0.8333, 1.0, 0.3599], ["N", 0.6667, 0.1667, 0.3599], ["N", 0.8333, 0.5, 0.3599], ["N", 0.0, 0.8333, 0.3599], ["N", 1.0, 0.3333, 0.3599], ["H", 0.3333, 1.0, 0.3384], ["H", 0.1667, 0.1667, 0.3384], ["H", 0.3333, 0.5, 0.3384], ["H", 0.5, 0.8333, 0.3384], ["H", 0.6667, 0.6667, 0.3384], ["H", 0.6667, 0.1667, 0.3384], ["H", 0.8333, 0.5, 0.3384], ["H", 0.0, 0.8333, 0.3384], ["H", 1.0, 0.3333, 0.3384], ["Ga", 0.0007, 0.4994, 0.0002], ["Ga", 0.166, 0.8326, 0.0002], ["Ga", 0.9995, 0.9965, 0.0013], ["Ga", 0.1687, 0.3308, 0.0082], ["Ga", 0.3367, 0.6685, 0.0002], ["Ga", 0.3353, 0.1659, 0.9997], ["Ga", 0.5012, 0.4974, 0.9965], ["Ga", 0.6705, 0.8347, 0.9975], ["Ga", 0.4977, 0.9979, 0.0007], ["Ga", 0.6641, 0.3325, 0.9982], ["Ga", 0.831, 0.6634, 0.9992], ["Ga", 0.8268, 0.1633, 0.0009], ["N", 0.1685, 0.6648, 0.0135], ["N", 0.332, 0.9978, 0.0144], ["N", 0.1652, 0.1632, 0.015], ["N", 0.3354, 0.5003, 0.0129], ["N", 0.5031, 0.8333, 0.0135], ["N", 0.5002, 0.334, 0.0132], ["N", 0.6652, 0.6641, 0.0132], ["N", 0.8345, 0.001, 0.0135], ["N", 0.6619, 0.1668, 0.0137], ["N", 0.8323, 0.4957, 0.013], ["N", 0.9982, 0.8291, 0.0143], ["N", 0.0003, 0.3318, 0.0133], ["Ga", 0.1674, 0.6671, 0.0548], ["Ga", 0.3334, 0.9997, 0.055], ["Ga", 0.1666, 0.1639, 0.0562], ["Ga", 0.3369, 0.5026, 0.0554], ["Ga", 0.5016, 0.8339, 0.0546], ["Ga", 0.5006, 0.3342, 0.0542], ["Ga", 0.6668, 0.6666, 0.054], ["Ga", 0.8326, 0.9991, 0.0547], ["Ga", 0.6651, 0.1671, 0.0548], ["Ga", 0.8323, 0.4995, 0.0544], ["Ga", 0.9996, 0.8318, 0.055], ["Ga", 0.9982, 0.3333, 0.0557], ["N", 0.0, 0.5, 0.0684], ["N", 0.1667, 0.8333, 0.0684], ["N", 0.0, 0.0, 0.0684], ["N", 0.1667, 0.3333, 0.0684], ["N", 0.3333, 0.6667, 0.0684], ["N", 0.3333, 0.1667, 0.0684], ["N", 0.5, 0.5, 0.0684], ["N", 0.6667, 0.8333, 0.0684], ["N", 0.5, 0.0, 0.0684], ["N", 0.6667, 0.3333, 0.0684], ["N", 0.8333, 0.6667, 0.0684], ["N", 0.8333, 0.1667, 0.0684], ["Ga", 0.0, 0.5, 0.1098], ["Ga", 0.1667, 0.8333, 0.1098], ["Ga", 0.0, 0.0, 0.1098], ["Ga", 0.1667, 0.3333, 0.1098], ["Ga", 0.3333, 0.6667, 0.1098], ["Ga", 0.3333, 0.1667, 0.1098], ["Ga", 0.5, 0.5, 0.1098], ["Ga", 0.6667, 0.8333, 0.1098], ["Ga", 0.5, 0.0, 0.1098], ["Ga", 0.6667, 0.3333, 0.1098], ["Ga", 0.8333, 0.6667, 0.1098], ["Ga", 0.8333, 0.1667, 0.1098], ["N", 0.1667, 0.6667, 0.1233], ["N", 0.3333, 1.0, 0.1233], ["N", 0.1667, 0.1667, 0.1233], ["N", 0.3333, 0.5, 0.1233], ["N", 0.5, 0.8333, 0.1233], ["N", 0.5, 0.3333, 0.1233], ["N", 0.6667, 0.6667, 0.1233], ["N", 0.8333, 1.0, 0.1233], ["N", 0.6667, 0.1667, 0.1233], ["N", 0.8333, 0.5, 0.1233], ["N", 0.0, 0.8333, 0.1233], ["N", 1.0, 0.3333, 0.1233], ["Ga", 0.1667, 0.6667, 0.1647], ["Ga", 0.3333, 1.0, 0.1647], ["Ga", 0.1667, 0.1667, 0.1647], ["Ga", 0.3333, 0.5, 0.1647], ["Ga", 0.5, 0.8333, 0.1647], ["Ga", 0.5, 0.3333, 0.1647], ["Ga", 0.6667, 0.6667, 0.1647], ["Ga", 0.8333, 1.0, 0.1647], ["Ga", 0.6667, 0.1667, 0.1647], ["Ga", 0.8333, 0.5, 0.1647], ["Ga", 0.0, 0.8333, 0.1647], ["Ga", 1.0, 0.3333, 0.1647], ["N", 0.0, 0.5, 0.1782], ["N", 0.1667, 0.8333, 0.1782], ["N", 0.0, 0.0, 0.1782], ["N", 0.1667, 0.3333, 0.1782], ["N", 0.3333, 0.6667, 0.1782], ["N", 0.3333, 0.1667, 0.1782], ["N", 0.5, 0.5, 0.1782], ["N", 0.6667, 0.8333, 0.1782], ["N", 0.5, 0.0, 0.1782], ["N", 0.6667, 0.3333, 0.1782], ["N", 0.8333, 0.6667, 0.1782], ["N", 0.8333, 0.1667, 0.1782], ["Ga", 0.0, 0.5, 0.2196], ["Ga", 0.1667, 0.8333, 0.2196], ["Ga", 0.0, 0.0, 0.2196], ["Ga", 0.1667, 0.3333, 0.2196], ["Ga", 0.3333, 0.6667, 0.2196], ["Ga", 0.3333, 0.1667, 0.2196], ["Ga", 0.5, 0.5, 0.2196], ["Ga", 0.6667, 0.8333, 0.2196], ["Ga", 0.5, 0.0, 0.2196], ["Ga", 0.6667, 0.3333, 0.2196], ["Ga", 0.8333, 0.6667, 0.2196], ["Ga", 0.8333, 0.1667, 0.2196], ["N", 0.1667, 0.6667, 0.2331], ["N", 0.3333, 1.0, 0.2331], ["N", 0.1667, 0.1667, 0.2331], ["N", 0.3333, 0.5, 0.2331], ["N", 0.5, 0.8333, 0.2331], ["N", 0.5, 0.3333, 0.2331], ["N", 0.6667, 0.6667, 0.2331], ["N", 0.8333, 1.0, 0.2331], ["N", 0.6667, 0.1667, 0.2331], ["N", 0.8333, 0.5, 0.2331], ["N", 0.0, 0.8333, 0.2331], ["N", 1.0, 0.3333, 0.2331], ["H", 0.3333, 1.0, 0.2547], ["H", 0.1667, 0.1667, 0.2547], ["H", 0.3333, 0.5, 0.2547], ["H", 0.5, 0.8333, 0.2547], ["H", 0.6667, 0.6667, 0.2547], ["H", 0.6667, 0.1667, 0.2547], ["H", 0.8333, 0.5, 0.2547], ["H", 0.0, 0.8333, 0.2547], ["H", 1.0, 0.3333, 0.2547], ["N", 0.6825, 0.8281, 0.9581], ["Al", 0.8858, 0.3618, 0.6488], ["N", 0.1534, 0.2553, 0.7645], ["O", 0.7173, 0.7185, 0.7983], ["N", 0.3188, 0.2503, 0.6664], ["N", 0.2, 0.0393, 0.9087], ["O", 0.4818, 0.1533, 0.8986], ["Al", 0.8433, 0.8567, 0.7078], ["Y", 0.8597, 0.6644, 0.8834], ["N", 0.1786, 0.3297, 0.8257], ["Al", 0.3847, 0.2328, 0.7315], ["O", 0.0029, 0.9719, 0.9621], ["Al", 0.0345, 0.9795, 0.8898], ["O", 0.5174, 0.8325, 0.7282], ["Y", 0.6456, 0.2793, 0.7669], ["O", 0.2234, 0.0983, 0.7186], ["Y", 0.983, 0.3213, 0.9357], ["N", 0.0071, 0.1056, 0.8671], ["Al", 0.1687, 0.1781, 0.8447], ["Al", 0.2638, 0.346, 0.6884], ["Y", 0.7152, 0.91, 0.8936], ["O", 0.193, 0.5355, 0.7335], ["Y", 0.1565, 0.8666, 0.7198], ["Al", 0.9607, 0.2488, 0.8766], ["N", 0.5188, 0.8233, 0.7909], ["Al", 0.1203, 0.805, 0.8376], ["Y", 0.8854, 0.7071, 0.7679], ["O", 0.0997, 0.7399, 0.7561], ["O", 0.8949, 0.0283, 0.722], ["N", 0.8204, 0.1724, 0.9056], ["O", 0.7428, 0.7516, 0.7373], ["Y", 0.1728, 0.6335, 0.8856], ["Al", 0.0792, 0.1127, 0.7354], ["Y", 0.8716, 0.4624, 0.8221], ["N", 0.314, 0.5333, 0.6819], ["O", 0.2729, 0.8792, 0.8619], ["Al", 0.3349, 0.8334, 0.9481], ["O", 0.255, 0.8378, 0.8087], ["Al", 0.1658, 0.993, 0.947], ["O", 0.0092, 0.5088, 0.9607], ["O", 0.72, 0.1203, 0.6821], ["Y", 0.5396, 0.3414, 0.6726], ["O", 0.3332, 0.8436, 0.9115], ["O", 0.9978, 0.7921, 0.8081], ["O", 0.673, 0.7975, 0.6279], ["N", 0.1688, 0.8561, 0.6368], ["O", 0.9834, 0.8433, 0.6912], ["O", 0.5262, 0.7022, 0.9091], ["Y", 0.8965, 0.906, 0.8272], ["Y", 0.3843, 0.28, 0.9261], ["Al", 0.6532, 0.6141, 0.8311], ["O", 0.1915, 0.7264, 0.6901], ["Y", 0.5271, 0.642, 0.7114], ["O", 0.8101, 0.6537, 0.6346], ["Y", 0.3489, 0.3239, 0.7982], ["O", 0.8089, 0.4855, 0.7774], ["Al", 0.5163, 0.6775, 0.9463], ["O", 0.3556, 0.9539, 0.7452], ["O", 0.4084, 0.5579, 0.7629], ["O", 0.1077, 0.2629, 0.7089], ["O", 0.8146, 0.1918, 0.9636], ["O", 0.0065, 0.6356, 0.9109], ["O", 0.6232, 0.5585, 0.682], ["O", 0.4107, 0.2124, 0.7686], ["O", 0.3128, 0.6267, 0.853], ["Al", 0.6663, 0.6644, 0.6501], ["O", 0.8956, 0.3051, 0.8474], ["N", 0.9693, 0.4357, 0.6844], ["Y", 0.8975, 0.2439, 0.711], ["O", 0.9888, 0.5173, 0.6295], ["N", 0.6983, 0.7265, 0.8617], ["N", 0.8657, 0.0644, 0.7982], ["O", 0.3374, 0.6659, 0.6287], ["Al", 0.5235, 0.6602, 0.7911], ["Y", 0.7761, 0.9916, 0.649], ["Y", 0.2049, 0.9656, 0.7823], ["O", 0.6157, 0.9594, 0.8568], ["Y", 0.3488, 0.8377, 0.653], ["O", 0.6644, 0.2472, 0.8114], ["N", 0.6857, 0.3122, 0.6408], ["O", 0.9841, 0.0153, 0.6342], ["Y", 0.7211, 0.944, 0.7611], ["N", 0.5612, 0.9807, 0.6312], ["O", 0.1885, 0.3677, 0.6311], ["Al", 0.2514, 0.4196, 0.7444], ["O", 0.718, 0.5005, 0.8421], ["N", 0.8383, 0.6588, 0.9582], ["O", 0.4843, 0.9863, 0.9611], ["Y", 0.3296, 0.7495, 0.7597], ["O", 0.7156, 0.818, 0.6813], ["N", 0.3062, 0.1549, 0.9617], ["Al", 0.5612, 0.592, 0.8881], ["N", 0.4736, 0.5287, 0.8192], ["Al", 0.6091, 0.1284, 0.6533], ["Y", 0.9881, 0.6673, 0.6594], ["Y", 0.4208, 0.8295, 0.8344], ["O", 0.6519, 0.343, 0.9574], ["O", 0.3463, 0.2131, 0.8417], ["O", 0.3632, 0.6913, 0.9598], ["Y", 0.5379, 0.3198, 0.8652], ["O", 0.3748, 0.3878, 0.7223], ["O", 0.868, 0.2098, 0.6317], ["O", 0.028, 0.6281, 0.8508], ["Al", 0.3249, 0.4792, 0.845], ["N", 0.5022, 0.5042, 0.9561], ["O", 0.4988, 0.5256, 0.6328], ["Y", 0.6421, 0.1566, 0.9338], ["O", 0.7208, 0.1473, 0.7455], ["N", 0.8777, 0.8547, 0.9089], ["O", 0.0341, 0.9411, 0.753], ["Al", 0.3189, 0.9811, 0.8937], ["O", 0.0933, 0.4041, 0.8951], ["O", 0.4502, 0.057, 0.6751], ["N", 0.6382, 0.4862, 0.9042], ["O", 0.5472, 0.26, 0.7195], ["O", 0.4067, 0.4401, 0.8752], ["N", 0.1664, 0.8251, 0.9596], ["Al", 0.1595, 0.5483, 0.6958], ["Y", 0.5363, 0.0374, 0.7155], ["Al", 0.8433, 0.83, 0.9464], ["O", 0.0266, 0.8688, 0.86], ["Al", 0.3335, 0.517, 0.6434], ["O", 0.1198, 0.0766, 0.8115], ["Y", 0.7411, 0.1165, 0.8273], ["Al", 0.0533, 0.196, 0.7977], ["Y", 0.1546, 0.0371, 0.6596], ["Al", 0.6691, 0.5071, 0.9435], ["Al", 0.0037, 0.6589, 0.9472]]}, "structure_after_r2scan": {"lattice_angstrom": [[9.567, 5.524, 0.0], [-9.567, 5.524, 0.0], [0.0, 0.0, 47.309]], "sites_fractional": [["Ga", 0.0021, 0.5047, 0.5912], ["Ga", 0.1654, 0.8368, 0.5964], ["Ga", 0.9951, 0.9989, 0.5953], ["Ga", 0.1671, 0.3368, 0.5936], ["Ga", 0.3328, 0.6673, 0.5898], ["Ga", 0.3351, 0.1671, 0.588], ["Ga", 0.5003, 0.5038, 0.593], ["Ga", 0.6614, 0.8259, 0.5904], ["Ga", 0.5146, 0.9982, 0.5941], ["Ga", 0.6721, 0.3308, 0.599], ["Ga", 0.8293, 0.6643, 0.5944], ["Ga", 0.839, 0.1762, 0.5924], ["N", 0.1669, 0.6734, 0.5791], ["N", 0.3392, 0.0003, 0.5811], ["N", 0.1653, 0.1652, 0.5806], ["N", 0.335, 0.4997, 0.5782], ["N", 0.5, 0.8306, 0.5771], ["N", 0.505, 0.3352, 0.5823], ["N", 0.6671, 0.662, 0.578], ["N", 0.8319, 0.0025, 0.5803], ["N", 0.6704, 0.1718, 0.5796], ["N", 0.8285, 0.4978, 0.5804], ["N", 0.9975, 0.8338, 0.5811], ["N", 0.0044, 0.3386, 0.5784], ["Ga", 0.1663, 0.6679, 0.5381], ["Ga", 0.334, 0.9978, 0.5387], ["Ga", 0.1649, 0.1664, 0.5383], ["Ga", 0.3337, 0.4998, 0.5378], ["Ga", 0.5002, 0.8334, 0.5371], ["Ga", 0.5034, 0.3354, 0.5389], ["Ga", 0.6673, 0.6658, 0.5377], ["Ga", 0.8335, 0.0009, 0.5387], ["Ga", 0.6671, 0.1681, 0.5388], ["Ga", 0.8313, 0.4992, 0.5391], ["Ga", 0.9994, 0.833, 0.5394], ["Ga", 0.0006, 0.3342, 0.5378], ["N", 0.0, 0.5, 0.5246], ["N", 0.1667, 0.8333, 0.5246], ["N", 0.0, 0.0, 0.5246], ["N", 0.1667, 0.3333, 0.5246], ["N", 0.3333, 0.6667, 0.5246], ["N", 0.3333, 0.1667, 0.5246], ["N", 0.5, 0.5, 0.5246], ["N", 0.6667, 0.8333, 0.5246], ["N", 0.5, 0.0, 0.5246], ["N", 0.6667, 0.3333, 0.5246], ["N", 0.8333, 0.6667, 0.5246], ["N", 0.8333, 0.1667, 0.5246], ["Ga", 0.0, 0.5, 0.4833], ["Ga", 0.1667, 0.8333, 0.4833], ["Ga", 0.0, 0.0, 0.4833], ["Ga", 0.1667, 0.3333, 0.4833], ["Ga", 0.3333, 0.6667, 0.4833], ["Ga", 0.3333, 0.1667, 0.4833], ["Ga", 0.5, 0.5, 0.4833], ["Ga", 0.6667, 0.8333, 0.4833], ["Ga", 0.5, 0.0, 0.4833], ["Ga", 0.6667, 0.3333, 0.4833], ["Ga", 0.8333, 0.6667, 0.4833], ["Ga", 0.8333, 0.1667, 0.4833], ["N", 0.1667, 0.6667, 0.4697], ["N", 0.3333, 1.0, 0.4697], ["N", 0.1667, 0.1667, 0.4697], ["N", 0.3333, 0.5, 0.4697], ["N", 0.5, 0.8333, 0.4697], ["N", 0.5, 0.3333, 0.4697], ["N", 0.6667, 0.6667, 0.4697], ["N", 0.8333, 1.0, 0.4697], ["N", 0.6667, 0.1667, 0.4697], ["N", 0.8333, 0.5, 0.4697], ["N", 0.0, 0.8333, 0.4697], ["N", 1.0, 0.3333, 0.4697], ["Ga", 0.1667, 0.6667, 0.4284], ["Ga", 0.3333, 1.0, 0.4284], ["Ga", 0.1667, 0.1667, 0.4284], ["Ga", 0.3333, 0.5, 0.4284], ["Ga", 0.5, 0.8333, 0.4284], ["Ga", 0.5, 0.3333, 0.4284], ["Ga", 0.6667, 0.6667, 0.4284], ["Ga", 0.8333, 1.0, 0.4284], ["Ga", 0.6667, 0.1667, 0.4284], ["Ga", 0.8333, 0.5, 0.4284], ["Ga", 0.0, 0.8333, 0.4284], ["Ga", 1.0, 0.3333, 0.4284], ["N", 0.0, 0.5, 0.4148], ["N", 0.1667, 0.8333, 0.4148], ["N", 0.0, 0.0, 0.4148], ["N", 0.1667, 0.3333, 0.4148], ["N", 0.3333, 0.6667, 0.4148], ["N", 0.3333, 0.1667, 0.4148], ["N", 0.5, 0.5, 0.4148], ["N", 0.6667, 0.8333, 0.4148], ["N", 0.5, 0.0, 0.4148], ["N", 0.6667, 0.3333, 0.4148], ["N", 0.8333, 0.6667, 0.4148], ["N", 0.8333, 0.1667, 0.4148], ["Ga", 0.0, 0.5, 0.3735], ["Ga", 0.1667, 0.8333, 0.3735], ["Ga", 0.0, 0.0, 0.3735], ["Ga", 0.1667, 0.3333, 0.3735], ["Ga", 0.3333, 0.6667, 0.3735], ["Ga", 0.3333, 0.1667, 0.3735], ["Ga", 0.5, 0.5, 0.3735], ["Ga", 0.6667, 0.8333, 0.3735], ["Ga", 0.5, 0.0, 0.3735], ["Ga", 0.6667, 0.3333, 0.3735], ["Ga", 0.8333, 0.6667, 0.3735], ["Ga", 0.8333, 0.1667, 0.3735], ["N", 0.1667, 0.6667, 0.3599], ["N", 0.3333, 1.0, 0.3599], ["N", 0.1667, 0.1667, 0.3599], ["N", 0.3333, 0.5, 0.3599], ["N", 0.5, 0.8333, 0.3599], ["N", 0.5, 0.3333, 0.3599], ["N", 0.6667, 0.6667, 0.3599], ["N", 0.8333, 1.0, 0.3599], ["N", 0.6667, 0.1667, 0.3599], ["N", 0.8333, 0.5, 0.3599], ["N", 0.0, 0.8333, 0.3599], ["N", 1.0, 0.3333, 0.3599], ["H", 0.3333, 1.0, 0.3384], ["H", 0.1667, 0.1667, 0.3384], ["H", 0.3333, 0.5, 0.3384], ["H", 0.5, 0.8333, 0.3384], ["H", 0.6667, 0.6667, 0.3384], ["H", 0.6667, 0.1667, 0.3384], ["H", 0.8333, 0.5, 0.3384], ["H", 0.0, 0.8333, 0.3384], ["H", 1.0, 0.3333, 0.3384], ["Ga", 0.0012, 0.5017, 0.0021], ["Ga", 0.165, 0.8334, 0.0003], ["Ga", 0.9987, 0.9971, 0.0008], ["Ga", 0.1667, 0.331, 0.0076], ["Ga", 0.3357, 0.668, 0.0004], ["Ga", 0.3347, 0.1668, 0.9989], ["Ga", 0.5005, 0.4977, 0.9965], ["Ga", 0.6694, 0.8356, 0.997], ["Ga", 0.4967, 0.9975, 0.0011], ["Ga", 0.665, 0.3328, 0.9976], ["Ga", 0.8295, 0.6633, 0.9993], ["Ga", 0.8293, 0.1675, 0.9986], ["N", 0.1704, 0.6681, 0.0142], ["N", 0.3315, 0.999, 0.0142], ["N", 0.1647, 0.1637, 0.0145], ["N", 0.3347, 0.5001, 0.0129], ["N", 0.5027, 0.8332, 0.0136], ["N", 0.5009, 0.3341, 0.0127], ["N", 0.6646, 0.6654, 0.0131], ["N", 0.8341, 0.0037, 0.0126], ["N", 0.6629, 0.167, 0.0129], ["N", 0.8305, 0.4963, 0.0134], ["N", 0.9971, 0.8296, 0.0142], ["N", 0.9992, 0.3325, 0.0137], ["Ga", 0.1679, 0.6679, 0.0551], ["Ga", 0.3331, 0.9998, 0.0549], ["Ga", 0.1666, 0.1641, 0.0558], ["Ga", 0.3365, 0.5023, 0.0552], ["Ga", 0.5017, 0.834, 0.0546], ["Ga", 0.5007, 0.334, 0.0539], ["Ga", 0.6666, 0.6668, 0.0539], ["Ga", 0.8326, 0.9999, 0.0541], ["Ga", 0.6657, 0.1674, 0.0543], ["Ga", 0.8314, 0.4995, 0.0546], ["Ga", 0.9992, 0.8319, 0.0549], ["Ga", 0.9979, 0.3327, 0.0556], ["N", 0.0, 0.5, 0.0684], ["N", 0.1667, 0.8333, 0.0684], ["N", 0.0, 0.0, 0.0684], ["N", 0.1667, 0.3333, 0.0684], ["N", 0.3333, 0.6667, 0.0684], ["N", 0.3333, 0.1667, 0.0684], ["N", 0.5, 0.5, 0.0684], ["N", 0.6667, 0.8333, 0.0684], ["N", 0.5, 0.0, 0.0684], ["N", 0.6667, 0.3333, 0.0684], ["N", 0.8333, 0.6667, 0.0684], ["N", 0.8333, 0.1667, 0.0684], ["Ga", 0.0, 0.5, 0.1098], ["Ga", 0.1667, 0.8333, 0.1098], ["Ga", 0.0, 0.0, 0.1098], ["Ga", 0.1667, 0.3333, 0.1098], ["Ga", 0.3333, 0.6667, 0.1098], ["Ga", 0.3333, 0.1667, 0.1098], ["Ga", 0.5, 0.5, 0.1098], ["Ga", 0.6667, 0.8333, 0.1098], ["Ga", 0.5, 0.0, 0.1098], ["Ga", 0.6667, 0.3333, 0.1098], ["Ga", 0.8333, 0.6667, 0.1098], ["Ga", 0.8333, 0.1667, 0.1098], ["N", 0.1667, 0.6667, 0.1233], ["N", 0.3333, 1.0, 0.1233], ["N", 0.1667, 0.1667, 0.1233], ["N", 0.3333, 0.5, 0.1233], ["N", 0.5, 0.8333, 0.1233], ["N", 0.5, 0.3333, 0.1233], ["N", 0.6667, 0.6667, 0.1233], ["N", 0.8333, 1.0, 0.1233], ["N", 0.6667, 0.1667, 0.1233], ["N", 0.8333, 0.5, 0.1233], ["N", 0.0, 0.8333, 0.1233], ["N", 1.0, 0.3333, 0.1233], ["Ga", 0.1667, 0.6667, 0.1647], ["Ga", 0.3333, 1.0, 0.1647], ["Ga", 0.1667, 0.1667, 0.1647], ["Ga", 0.3333, 0.5, 0.1647], ["Ga", 0.5, 0.8333, 0.1647], ["Ga", 0.5, 0.3333, 0.1647], ["Ga", 0.6667, 0.6667, 0.1647], ["Ga", 0.8333, 1.0, 0.1647], ["Ga", 0.6667, 0.1667, 0.1647], ["Ga", 0.8333, 0.5, 0.1647], ["Ga", 0.0, 0.8333, 0.1647], ["Ga", 1.0, 0.3333, 0.1647], ["N", 0.0, 0.5, 0.1782], ["N", 0.1667, 0.8333, 0.1782], ["N", 0.0, 0.0, 0.1782], ["N", 0.1667, 0.3333, 0.1782], ["N", 0.3333, 0.6667, 0.1782], ["N", 0.3333, 0.1667, 0.1782], ["N", 0.5, 0.5, 0.1782], ["N", 0.6667, 0.8333, 0.1782], ["N", 0.5, 0.0, 0.1782], ["N", 0.6667, 0.3333, 0.1782], ["N", 0.8333, 0.6667, 0.1782], ["N", 0.8333, 0.1667, 0.1782], ["Ga", 0.0, 0.5, 0.2196], ["Ga", 0.1667, 0.8333, 0.2196], ["Ga", 0.0, 0.0, 0.2196], ["Ga", 0.1667, 0.3333, 0.2196], ["Ga", 0.3333, 0.6667, 0.2196], ["Ga", 0.3333, 0.1667, 0.2196], ["Ga", 0.5, 0.5, 0.2196], ["Ga", 0.6667, 0.8333, 0.2196], ["Ga", 0.5, 0.0, 0.2196], ["Ga", 0.6667, 0.3333, 0.2196], ["Ga", 0.8333, 0.6667, 0.2196], ["Ga", 0.8333, 0.1667, 0.2196], ["N", 0.1667, 0.6667, 0.2331], ["N", 0.3333, 1.0, 0.2331], ["N", 0.1667, 0.1667, 0.2331], ["N", 0.3333, 0.5, 0.2331], ["N", 0.5, 0.8333, 0.2331], ["N", 0.5, 0.3333, 0.2331], ["N", 0.6667, 0.6667, 0.2331], ["N", 0.8333, 1.0, 0.2331], ["N", 0.6667, 0.1667, 0.2331], ["N", 0.8333, 0.5, 0.2331], ["N", 0.0, 0.8333, 0.2331], ["N", 1.0, 0.3333, 0.2331], ["H", 0.3333, 1.0, 0.2547], ["H", 0.1667, 0.1667, 0.2547], ["H", 0.3333, 0.5, 0.2547], ["H", 0.5, 0.8333, 0.2547], ["H", 0.6667, 0.6667, 0.2547], ["H", 0.6667, 0.1667, 0.2547], ["H", 0.8333, 0.5, 0.2547], ["H", 0.0, 0.8333, 0.2547], ["H", 1.0, 0.3333, 0.2547], ["N", 0.6789, 0.8277, 0.9574], ["Al", 0.8817, 0.3557, 0.6488], ["N", 0.1399, 0.2418, 0.7639], ["O", 0.7068, 0.7071, 0.7976], ["N", 0.3177, 0.2446, 0.665], ["N", 0.1936, 0.0329, 0.9081], ["O", 0.4737, 0.1472, 0.8979], ["Al", 0.837, 0.8478, 0.7073], ["Y", 0.8518, 0.6547, 0.8835], ["N", 0.172, 0.3197, 0.825], ["Al", 0.3777, 0.2207, 0.7313], ["O", 0.0002, 0.9686, 0.9618], ["Al", 0.0276, 0.9731, 0.8896], ["O", 0.5074, 0.82, 0.7269], ["Y", 0.636, 0.266, 0.7681], ["O", 0.2154, 0.0882, 0.7177], ["Y", 0.9461, 0.3638, 0.9297], ["N", 0.9995, 0.0978, 0.8668], ["Al", 0.1611, 0.1672, 0.8438], ["Al", 0.2623, 0.3396, 0.6873], ["Y", 0.7086, 0.9031, 0.8933], ["O", 0.1864, 0.5259, 0.7329], ["Y", 0.1478, 0.855, 0.7201], ["Al", 0.9576, 0.2424, 0.8765], ["N", 0.5048, 0.8065, 0.7893], ["Al", 0.1118, 0.7963, 0.8379], ["Y", 0.8771, 0.6955, 0.7679], ["O", 0.092, 0.729, 0.7563], ["O", 0.8934, 0.0222, 0.7202], ["N", 0.8004, 0.1684, 0.9017], ["O", 0.7372, 0.7449, 0.7369], ["Y", 0.1734, 0.6332, 0.8851], ["Al", 0.0715, 0.1002, 0.7353], ["Y", 0.8676, 0.457, 0.8222], ["N", 0.3114, 0.5274, 0.6816], ["O", 0.2646, 0.8666, 0.8625], ["Al", 0.3306, 0.8292, 0.9485], ["O", 0.2456, 0.8316, 0.8095], ["Al", 0.1636, 0.9934, 0.9467], ["O", 0.0139, 0.521, 0.9637], ["O", 0.7168, 0.1157, 0.6822], ["Y", 0.5373, 0.3335, 0.6734], ["O", 0.3298, 0.8407, 0.912], ["O", 0.9861, 0.7772, 0.8084], ["O", 0.6753, 0.7974, 0.6278], ["N", 0.1675, 0.8519, 0.6367], ["O", 0.9762, 0.8326, 0.691], ["O", 0.5196, 0.6945, 0.9088], ["Y", 0.8861, 0.8946, 0.8275], ["Y", 0.3816, 0.2785, 0.9248], ["Al", 0.6452, 0.6051, 0.8308], ["O", 0.1858, 0.7174, 0.6899], ["Y", 0.5215, 0.6308, 0.7115], ["O", 0.8084, 0.6511, 0.6343], ["Y", 0.3386, 0.321, 0.7962], ["O", 0.8001, 0.4728, 0.7774], ["Al", 0.5126, 0.6748, 0.9461], ["O", 0.3478, 0.9439, 0.7447], ["O", 0.3974, 0.5361, 0.7626], ["O", 0.1094, 0.2637, 0.7093], ["O", 0.8206, 0.2045, 0.9614], ["O", 0.9885, 0.5983, 0.9129], ["O", 0.6211, 0.5514, 0.6818], ["O", 0.3997, 0.2004, 0.7684], ["O", 0.3033, 0.6153, 0.8526], ["Al", 0.6654, 0.6628, 0.6504], ["O", 0.9026, 0.3062, 0.8462], ["N", 0.9646, 0.426, 0.6844], ["Y", 0.893, 0.2371, 0.7117], ["O", 0.9846, 0.5116, 0.6295], ["N", 0.693, 0.718, 0.8615], ["N", 0.8539, 0.054, 0.7988], ["O", 0.3357, 0.6652, 0.6285], ["Al", 0.5129, 0.6459, 0.7903], ["Y", 0.776, 0.9892, 0.6492], ["Y", 0.1975, 0.9567, 0.7825], ["O", 0.6048, 0.9416, 0.8558], ["Y", 0.3466, 0.8335, 0.6534], ["O", 0.6568, 0.2375, 0.8129], ["N", 0.6831, 0.3072, 0.6407], ["O", 0.9852, 0.0125, 0.6345], ["Y", 0.7102, 0.9315, 0.7622], ["N", 0.5589, 0.9766, 0.6313], ["O", 0.1862, 0.3687, 0.6307], ["Al", 0.2371, 0.4013, 0.7422], ["O", 0.712, 0.4936, 0.8418], ["N", 0.8347, 0.6578, 0.9581], ["O", 0.4794, 0.9807, 0.9616], ["Y", 0.3202, 0.7358, 0.758], ["O", 0.7101, 0.8086, 0.6807], ["N", 0.3061, 0.1554, 0.9608], ["Al", 0.5563, 0.585, 0.8879], ["N", 0.4654, 0.5196, 0.8192], ["Al", 0.6059, 0.1234, 0.6534], ["Y", 0.984, 0.6621, 0.659], ["Y", 0.4131, 0.8173, 0.8331], ["O", 0.6566, 0.3426, 0.9564], ["O", 0.3383, 0.2026, 0.8409], ["O", 0.3606, 0.6889, 0.96], ["Y", 0.5304, 0.3101, 0.8636], ["O", 0.3706, 0.376, 0.7212], ["O", 0.866, 0.2053, 0.6314], ["O", 0.0201, 0.6211, 0.852], ["Al", 0.317, 0.4678, 0.8449], ["N", 0.5013, 0.5033, 0.9561], ["O", 0.498, 0.5282, 0.6325], ["Y", 0.6303, 0.1428, 0.9331], ["O", 0.7129, 0.1362, 0.7458], ["N", 0.8719, 0.846, 0.9086], ["O", 0.0276, 0.9304, 0.7526], ["Al", 0.3131, 0.9754, 0.8935], ["O", 0.0874, 0.3997, 0.895], ["O", 0.447, 0.0518, 0.6751], ["N", 0.6337, 0.4812, 0.9042], ["O", 0.5413, 0.2482, 0.72], ["O", 0.4016, 0.4318, 0.8749], ["N", 0.1642, 0.826, 0.9593], ["Al", 0.1546, 0.5396, 0.6953], ["Y", 0.5311, 0.0284, 0.7156], ["Al", 0.8401, 0.8285, 0.9463], ["O", 0.0207, 0.8625, 0.86], ["Al", 0.332, 0.5162, 0.6431], ["O", 0.1078, 0.0646, 0.8109], ["Y", 0.7393, 0.1136, 0.8301], ["Al", 0.0423, 0.1837, 0.7975], ["Y", 0.1525, 0.0304, 0.6605], ["Al", 0.666, 0.5046, 0.9433], ["Al", 0.0012, 0.6608, 0.9482]]}, "definitions": "The barrier for holes is the channel's valence edge less the insulator's, and that for electrons is the insulator's conduction edge less the channel's. By our own rule, the glass's valence edge passes over one filled level for every 20 anions, which in oxides usually puts it 0.2 to 0.7 eV under the highest, and with nitrogen can put it further. Its conduction edge passes over up to as many empty levels that are spread over fewer than ten atoms.", "run_times": ["r²SCAN and HSE06 on the channel's crystal (4 atoms): 11 s on 16 vCPUs (Intel Xeon).", "melt, quench and vibrations of the glass with PET-MAD, 6 runs (115 atoms): 1,921 to 2,009 s each on 4 vCPUs (AMD EPYC).", "r²SCAN relaxation of the glass in the DFT code, 6 runs (115 atoms): 174 to 1,419 s each on 16 vCPUs (Intel Xeon).", "levels of the glass in the DFT code, once with HSE06 and twice with dielectric-dependent PBE0, 6 runs (115 atoms): 298 to 704 s each on 16 vCPUs (Intel Xeon).", "melt and quench of the insulator on the channel with PET-MAD, 10 runs (296 atoms): 566 to 2,325 s each on 16 vCPUs (AMD EPYC, Intel Xeon).", "r²SCAN relaxation of the stack in the DFT code, 10 runs (386 atoms): 431 to 2,067 s each on 16 vCPUs (Intel Xeon)."]}